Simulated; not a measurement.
{"film": "amorphous In–Ga oxide (In:Ga = 1:5)", "defect": "one Cl in place of an O", "series": "Cl atoms in place of O in amorphous In–Ga oxide (In:Ga = 1:5), from site to site", "method": "Plane-wave PAW DFT in our DFT code, at the one k-point (¼, ¼, ¼) and at the film's own fixed lattice. r²SCAN found the structures, with the middle of a smooth cutoff at 330 eV in the searches and then at 540 eV. HSE06, DD-PBE0 and HISS are single points at those structures, at 510 eV. DD-PBE0 has 1/ε∞ = 0.298 of exact exchange, by the film's calculated ε∞, and HISS is a double range-separated hybrid. An even number of electrons was relaxed without spin, and then tested for a lower magnetic state in r²SCAN, but not in the hybrids. \"HSE06, relaxed\" is no single point, but has each structure converged again in HSE06. At each charge DFT relaxed starting structures about the site. Where a first round of those gave a form of the wanted sort, with an even number of electrons, a learned potential proposed more. The lowest form of that sort was taken, which needn't be the lowest in the cell. Where hops were searched, it then settled, step by step, into any lower minimum that it reaches with its charge kept, either over less than 0.2 eV or, if that minimum is no hop away, by a way no higher than its lowest hop. The film wasn't annealed about it. At +1 it's the ion Cl⁻ at the chosen O's site, or within 2.5 Å of it. At −1, r²SCAN searched for a form that traps two further electrons on metals, of which one lies within 4.2 Å of that site or of the ion. Where there is none, or the level (+1/−1) lies over the conduction edge, it's a shallow donor as far as this search shows, and any such trap is at most metastable. Its starts had the ion at or beside its site, so that form and level are for an ion that has had no time to diffuse away. Parting into a neutral vacancy and a distant ion is often lower, and is estimated apart, where both were calculated. That adds the vacancy's formation energy to that of the added ion that is its cell's lowest in r²SCAN, with no interaction or barrier. Charge 0 wasn't searched, since all three traps of one electron that we tested gave it to the band in a larger cell. A formation energy has the Fermi level at the same method's conduction edge, counts Cl from ½Cl₂ and O from ½O₂ at rest, and has Kumagai and Oba's correction for a charge's images. A level (q/q′) is the Fermi level at which those charges' lowest forms tie. Unless they say otherwise, levels are counted from the same method's conduction edge in the perfect cell, with its atoms at rest, so a positive one is in the band. The valence edge is that cell's highest filled level, and a level under it means that the holes would rather be in the band. Two charges' forms may lie at different places, and what is calculated from both then includes the energy of that move. The edges are from a 2×2×2 mesh through Γ. Electrons that spread over more than a quarter of the atoms are the band's, and give no value. Atoms' charges and spins, lengths and harmonic wavenumbers are r²SCAN's, the last with all but the defect's own atoms held. A free energy adds the ideal gases, those atoms' modes and an O₂'s spin states, less the chosen O's three modes for each O of the film that those atoms include or replace, and no other change in the film's vibrations or edges. To see whether the glass itself had relaxed, each of r²SCAN's forms was undone and relaxed, which can miss a gain. A form one hop away wasn't, and may include one. It's the end of a hop that was recorded, and others may end lower. In, Ga and Zn count as bonded to O, F or N within 2.65, 2.35 and 2.5 Å, and to Cl within 0.35 more. Two anions are bonded within 2.1 Å, or 2.3 with Cl. A metal's count of O leaves out an added O₂. Its bond to O is broken or made if it passes that length by 0.15 Å on both sides. Coordinates are in Å from the middle of the defect's anions, or from the O that has most of a lone hole, as are a form's distances to the chosen site and to other forms. The film's change leaves out any atom that is added or taken out, with its bonds.", "film's_making": "The film is modelled by 8 cubic, periodic and stoichiometric cells of 180 atoms, with no surface and no hydrogen of their own. A learned potential cooled each from a melt, at 10 K/ps from 1,900 to 700 K, at no pressure. r²SCAN relaxed the cells to zero pressure, though a cube keeps a shear stress of about 1 GPa, and aged them: it put a vacancy (neutral, and +2) or a proton at each O, or a hydride beside each metal atom, relaxed, undid that and relaxed again, and kept any form that was over 0.04 eV lower with no O–O or metal–metal bond. A wider search can still find lower ones. A sputtered or ALD film isn't made so, and its structure may differ.", "known_errors": "At 30 sites of ten such defects in three compositions, r²SCAN's search was repeated with up to twice the starts and other random shakes. Of their 55 forms, 51 kept their energy within 0.05 eV. The other four differed by 0.3 to 0.5 eV (20 to 35% of r²SCAN's mean gap), two each way, so a search can miss a lower form. The two that fell were among the five traps beside F or Cl, so the level (+1/−1) may well be too high, there by 0.15 eV. In cells four times as large, relaxed again in r²SCAN at the lower cutoff and with no new search, 55 formation energies moved by 0.13 eV, and 39 levels by 0.12 (root mean squares; both about 9% of that gap). Those of charged added O, of two holes and of two trapped electrons moved by up to 0.5. At the same structures, 16 r²SCAN levels differed in VASP by 0.04 eV, and 47 formation energies by 0.08 (root mean squares; 3 and 6% of that gap). At 15 sites this defect's formation energy at +1 was higher there, by 0.13 eV (9%) on average, for a reason that we haven't traced. From each method's conduction edge, 27 two-electron levels of added O, and of N, F or Cl in an O's place, lay on average 0.60 eV higher in r²SCAN than in the RPA with G₀W₀'s edge, and 0.42 higher in HSE06 (20 and 14% of G₀W₀'s gap). DD-PBE0's and HISS's differed from the RPA's by 2 and 4% of it (root mean squares).", "lab_check": "No energy or level of this defect in an amorphous film was compared with a measurement, so those and their trends with composition are unchecked. In crystals, the enthalpies of making ZnCl₂, GaCl₃ and InCl₃ from their metals' oxides and Cl₂, with O₂ given off, were compared with measured ones, at 298 K and with r²SCAN's harmonic modes. HSE06's were 0.06 eV off for each Cl (a root mean square; 25% of these small enthalpies), within our bar of 0.2 eV, r²SCAN's 28%, DD-PBE0's 24% and HISS's 9%. HSE06's changes between metals were off by 12% of the measured changes, within our bar of 50%. None has dispersion, which would lower these open crystals, so errors may cancel there. HSE06's gap of amorphous InGaZnO₄ is 21% under measured ones, and DD-PBE0's and HISS's are 8 to 9% over.", "cell": {"atoms": "In12 Ga60 O108", "side_Å": 13.06, "film's_density_g/cm³": 5.5}, "site": "cell 3, site 95 (Ga3), an O that was chosen at random, apart from its cell's others", "that_O_in_the_perfect_film": {"its_metals_(and_how_many_O_each_has)": "Ga at 1.84 Å (4 O), Ga at 1.84 Å (4 O), Ga at 1.92 Å (5 O)", "Bader_charge_e": -1.32, "electron's_potential_energy_over_the_mean_at_O_eV": -0.75, "atoms_within_3.5_Å_of_it_xyz": "O 0.00 0.00 0.00; Ga -0.88 1.48 -0.65; Ga 1.52 -0.20 1.02; Ga -0.96 -1.60 -0.44; O -2.59 -0.71 0.36; O 0.53 -2.03 -1.76; O 0.92 -1.00 2.54; O -1.36 2.52 0.83; O 2.83 -1.01 -0.05; O -2.27 0.99 -1.86; O 1.77 0.49 -2.50; O 0.00 2.62 -1.78; O -0.85 -2.96 0.82; O 2.72 1.19 1.23; Ga 2.29 -1.52 -1.81; O -1.88 -2.05 -1.98"}, "cell's_gap_eV": {"r²SCAN": 2.07, "HSE06": 3.22, "DD-PBE0": 4.42, "HISS": 4.27, "HSE06, relaxed": 3.26}, "calculated_static_permittivity_in_the_correction": 11.8, "charges": [{"charge": "+1", "starting_structures": "22", "it_is": "a chloride ion", "its_anions": [{"atom": "Cl", "its_metals_(and_how_many_O_each_has)": "Ga at 2.24 Å (3 O), Ga at 2.39 Å (4 O)", "Bader_charge_e": -0.57}], "from_the_chosen_site_Å": 0.33, "film's_change": {"furthest_move": "Ga by 1.83 Å", "move_over_0.5_Å": "12 Ga, 22 O and 1 In", "bonds_broken": "3 In–O and 9 Ga–O", "bonds_made": "2 In–O and 13 Ga–O"}, "atoms_within_3.5_Å_xyz": "Cl 0.00 0.00 0.00; Ga 1.88 -0.21 1.20; Ga 0.49 2.18 -0.83; O -0.84 2.58 0.57; O 1.46 1.23 -2.38; O 0.91 -2.32 -1.84; O -0.37 -2.87 1.19; O 3.02 -0.93 -0.05; O 1.33 -0.97 2.73; Ga -0.24 -3.27 -0.54; O -2.64 0.08 -2.14; Ga 2.57 -1.62 -1.70", "its_own_atoms'_wavenumbers_cm⁻¹": [283, 239, 156], "formation_energy_eV": {"r²SCAN": 2.48, "HSE06": 2.91, "DD-PBE0": 3.39, "HISS": 3.56, "HSE06, relaxed": 2.93}, "of_which_the_images'_correction_in_r²SCAN_eV": 0.12, "to_add_for_a_free_energy_eV": {"against": "1 bar of Cl₂ and 0.2 bar of O₂"}}, {"charge": "−1", "starting_structures": "57, of which 16 shared their charge with a band, or had no bond to hold it", "it_is": "a chloride ion, with two electrons trapped near it", "its_anions": [{"atom": "Cl", "its_metals_(and_how_many_O_each_has)": "Ga at 2.33 Å (2 O)", "Bader_charge_e": -0.68}], "trapped_electrons": {"of_the_highest_filled_level": "Ga with 2 O has 21% (and gains 0.72 e), Ga with 3 O has 18% (and gains 0.56 e)", "closest_of_those_metals": "Ga–Ga at 2.38 Å, against 3.38 in the perfect film"}, "from_the_chosen_site_Å": 1.35, "film's_change": {"furthest_move": "O by 1.88 Å", "move_over_0.5_Å": "9 O and 6 Ga", "bonds_broken": "6 Ga–O", "bonds_made": "2 In–O and 7 Ga–O"}, "atoms_within_3.5_Å_xyz": "Cl 0.00 0.00 0.00; Ga 1.18 2.00 -0.13; O -1.71 0.26 -2.23; Ga 0.87 -2.64 -0.62; O 0.54 -2.73 1.13; Ga 2.71 0.71 1.15; O -2.62 1.42 0.65; O -2.25 -1.58 1.35; O 0.05 2.99 1.01; Ga -2.98 0.54 -0.95; O -0.43 -2.52 -1.92; Ga -2.56 0.09 1.97; O 1.96 -1.80 -1.88; Ga 1.15 -1.91 2.63; O 2.29 -0.43 2.59", "its_own_atoms'_wavenumbers_cm⁻¹": [264, 172, 124], "trapped_electrons'_Kohn–Sham_level_from_the_conduction_edge_eV": {"r²SCAN": -1.01, "HSE06": -1.73, "DD-PBE0": -2.8, "HISS": -2.42, "HSE06, relaxed": -1.74}, "formation_energy_eV": {"r²SCAN": 2.8, "HSE06": 2.8, "DD-PBE0": 2.34, "HISS": 2.76, "HSE06, relaxed": 2.75}, "of_which_the_images'_correction_in_r²SCAN_eV": 0.13, "to_add_for_a_free_energy_eV": {"against": "1 bar of Cl₂ and 0.2 bar of O₂"}}], "between_the_charges'_forms_in_r²SCAN_Å": {"+1 and −1": 1.0}, "levels_from_the_conduction_edge_eV": {"(+1/−1)": {"r²SCAN": 0.16, "HSE06": -0.05, "DD-PBE0": -0.53, "HISS": -0.4, "HSE06, relaxed": -0.09}}, "stablest_of_these_charges_at_the_conduction_edge,_before_any_hop": {"r²SCAN": "+1", "HSE06": "−1", "DD-PBE0": "−1", "HISS": "−1", "HSE06, relaxed": "−1"}, "those_methods_agree_on_it": false, "formation_energy_of_this_site's_bare_vacancy,_before_any_settling_elsewhere,_by_charge_eV": {"+2": {"r²SCAN": 5.43, "HSE06": 5.89, "DD-PBE0": 7.02, "HISS": 7.33, "HSE06, relaxed": 5.92}, "0": {"r²SCAN": 4.32, "HSE06": 4.15, "DD-PBE0": 4.27, "HISS": 4.63, "HSE06, relaxed": 4.15}}, "energy_of_filling_it_from_½Cl₂,_with_electrons_at_the_conduction_edge_eV": {"from charge 0 to +1": {"r²SCAN": -1.84, "HSE06": -1.24, "DD-PBE0": -0.88, "HISS": -1.07, "HSE06, relaxed": -1.22}, "from charge +2 to +1": {"r²SCAN": -2.96, "HSE06": -2.98, "DD-PBE0": -3.63, "HISS": -3.77, "HSE06, relaxed": -2.99}}, "if_it_parts_into_that_vacancy_and_a_distant_ion": {"added_ions_compared_in_this_cell": 1, "formation_energy_of_the_lowest_at_−1_eV": {"r²SCAN": -0.7, "HSE06": -0.6, "DD-PBE0": -1.15, "HISS": -1.13, "HSE06, relaxed": -0.63}, "its_sum_with_the_neutral_vacancy's_eV": {"r²SCAN": 3.61, "HSE06": 3.55, "DD-PBE0": 3.12, "HISS": 3.5, "HSE06, relaxed": 3.52}, "that_sum_over_the_searched_form_at_−1_eV": {"r²SCAN": 0.82, "HSE06": 0.76, "DD-PBE0": 0.78, "HISS": 0.74, "HSE06, relaxed": 0.77}, "level_(+1/−1)_with_that_sum,_from_the_conduction_edge_eV": {"r²SCAN": 0.57, "HSE06": 0.32, "DD-PBE0": -0.14, "HISS": -0.03, "HSE06, relaxed": 0.3}}, "notes": ["At charge +1, this is the form into which it settled while its hops were searched, 0.08 eV under the first search's lowest in r²SCAN. ", "At charge +1, the film doesn't go back once the defect is undone, but in r²SCAN stays 1.00 eV over where it began.", "At charge −1, the film doesn't go back once the defect is undone, but in r²SCAN stays 0.26 eV over where it began.", "In r²SCAN it's a shallow donor here, unless the ion can leave its site behind, and this form at −1 is at most metastable."], "note_on_the_runs": "A run of rough relaxations has up to four, with the time of all and the steps of the longest.", "run_times": ["rough r²SCAN relaxations of a search, in our DFT code, 46 runs (180 atoms): 92 to 4,785 s each on 4 vCPUs (AMD EPYC, Intel Xeon).", "relaxations with a learned potential, and not DFT (180 atoms): 6 s on one shared H100.", "r²SCAN relaxation and single point, in our DFT code, 7 runs (180 atoms): 192 to 391 s each on 8 vCPUs (AMD EPYC, AMD EPYC 9755, Intel Xeon, Intel Xeon 6975P-C).", "single points in HSE06, DD-PBE0, HISS, with the search for lower states, in our DFT code, 4 runs (180 atoms): 42 to 63 s each on one H100.", "HSE06 relaxation and single point, in our DFT code, 4 runs (180 atoms): 24 to 28 s each on one H100.", "r²SCAN force constants by finite differences, in our DFT code, 4 runs (180 atoms): 268 to 382 s each on 8 vCPUs (AMD EPYC, Intel Xeon, Intel Xeon 6975P-C).", "the molecule Cl₂ in each method, with its modes, in our DFT code (2 atoms): 158 s on 8 vCPUs (AMD EPYC).", "the molecule O₂ in each method, in our DFT code (2 atoms): 52 s on one H200.", "single points in r²SCAN, HSE06, DD-PBE0, HISS, with the search for lower states, in our DFT code (180 atoms): 137 s on one H100.", "single points in HSE06, with the search for lower states, in our DFT code (180 atoms): 44 s on one H100."]}